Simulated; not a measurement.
{"formula": "UIrSi3", "space_group": "I4mm", "property": "surface energy and work function", "of": {"face": "(1 0 1)", "terminations": ["Si, with Si at 0.59 Å and Ir at 1.49 Å beneath it as cut", "U, with Si at 0.87 Å beneath it as cut"]}, "method": {"name": "r²SCAN on a slab", "program": "dft", "known_error": "In our r²SCAN tests on four faces of Fe and Ni, work functions were 0.25 to 1.0 eV too low, and Fe's mean surface energy matched measurement; other magnets' are untested."}, "notes": ["The slab was started in the crystal's magnetic order, and no other was tried at the face.", "Its f electrons can settle in other orbitals than the crystal's, which isn't checked directly. In our tests that moved a metal's surface energy by about 0.1 J/m², and made an oxide's far too high.", "The surface stress is rough: in our test on one face of a metal, it went from 0.8 to 1.9 N/m with the mesh and the thickness.", "The moments are sizes, for each element's outermost atoms, however deep those lie. Each is within a sphere whose radius is about 0.4 of its atom's shortest bond, so a change in that bond at the face changes the value by that alone.", "The cut breaks 26.9 U–Si (3.08 to 3.37 Å), 9.0 U–Ir (3.32 Å), 4.5 Ir–Si (2.37 Å) and 4.5 Si–Si (2.54 Å) bonds per nm², for the two new faces together.", "The slab's two sides differ, so its energy and stress are their means, and any pair of numbers is in the order of the terminations.", "The slab is bare and stoichiometric. A learned potential (PET-OMat) chose its cut and starting positions, from which r²SCAN relaxed it, with its middle held. A reconstruction may have been missed, and no other thickness was tried.", "The values leave out spin–orbit coupling.", "The remaining notes are on the crystal's structure and ground state.", "A partly filled 5f shell has several states in r²SCAN, and a calculation can end in one that is up to 0.1 eV per atom above the lowest, with another gap and another ranking of the magnetic orders. In our tests, r²SCAN's volumes for metals with moments on uranium ran from 4% too small to 7% too large.", "DFT can miss strong correlation in the 5f bands of uranium, so the real states at the Fermi level may be quite different.", "r²SCAN can give a metal moments that are too large, or that the real one lacks, and can choose the wrong order."], "caution": "Some of these results are doubtful; see the notes after them.", "structure": {"cell": {"a": 4.18, "c": 9.813}, "sites": [["U", "2a", 0, 0, 0], ["Ir", "2a", 0, 0, 0.3444], ["Si", "2a", 0, 0, 0.5837], ["Si", "4b", 0, 0.5, 0.2321]], "relaxed_in": "r²SCAN", "starting_structure": "a calculated one from the Materials Project", "slab": {"atoms": 20, "thickness_A": 15.4, "surface_cell": {"a": 4.17, "b": 5.73, "gamma": 111.3}}}, "values": {"mean_surface_energy_J_per_m2": 1.52, "work_function_eV": [4.84, 2.69], "mean_tensile_surface_stress_averaged_over_directions_N_per_m": 1.5, "outer_atoms_move_out_from_slab_middle_A": [{"Si": -0.12}, {"U": -0.34}], "moment_within_spheres_of_topmost_atoms_μB": [{"U": 2.3}, {"U": 2.4}], "their_moment_within_spheres_in_the_crystal_μB": [{"U": 2.37}, {"U": 2.37}]}, "ground_state": {"method": "r²SCAN", "program": "dft", "energy_above_hull_meV_per_atom": 0, "magnetic_order": "antiferromagnetic"}, "notes_on_the_results": {"notes": ["Those differ slightly, which adds to the error of any difference between the runs, and can by itself fail a check.", "Another cut of this face gives 1.6 J/m², as the mean of its two sides.", "The remaining notes are on the crystal's structure and ground state.", "The ground state's moments on uranium are the spins alone, without the orbital moments that spin–orbit coupling brings. The real moments on uranium, and their order, may be quite different, and in many such metals they vanish.", "In its magnetic order, a distortion strains the crystal by up to 0.3% and shifts atoms by up to 0.02 Å, which is averaged out in the structure that is given.", "Spin–orbit coupling takes the ground state's density of states at the Fermi level from 0.36 to 0.44 per eV per atom."]}, "run_times": {"this_property": ["The learned potential PET-OMat, first guess at the structure, which DFT may not use (10 atoms): 7 s on 4 vCPUs (AMD EPYC).", "The learned potential PET-OMat, screening and relaxations of candidate slabs, 4 runs (at most 96 atoms): from 25 s (1 face) to 3.0 min (12 faces) on 16 vCPUs, summing to 5.6 min.", "r²SCAN relaxation in a fixed cell (50 atoms, 20 k-points, spin-polarised, cell with vacuum, 8 steps): 3.4 min on 16 vCPUs (AMD EPYC).", "r²SCAN single point, 5 runs (spin-polarised): from 1.8 min (10 atoms, 1,521 k-points) to 6.3 min (50 atoms, 42 k-points, cell with vacuum) on 16 vCPUs (AMD EPYC), summing to 16 min.", "r²SCAN relaxation in a fixed cell, 3 runs (spin-polarised, cell with vacuum): from 12 min (20 atoms, 81 k-points, 6 steps) to 88 min (60 atoms, 25 k-points, 7 steps) on 16 vCPUs (AMD EPYC), summing to 2.3 h.", "r²SCAN single point, 2 runs (spin-polarised, cell with vacuum): 8.7 min (20 atoms, 169 k-points) and 35 min (40 atoms, 78 k-points) on 16 vCPUs (AMD EPYC).", "r²SCAN single point (60 atoms, 49 k-points, spin-polarised, cell with vacuum): 3.0 h on 32 vCPUs (Intel Xeon).", "r²SCAN single point, with its SCF unconverged (60 atoms, 49 k-points, spin-polarised, cell with vacuum): 52 min on 16 vCPUs (AMD EPYC).", "Together these used 164 vCPU-hours.", "These runs were for 4 cuts of its faces together."]}}